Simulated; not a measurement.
{"formula": "Na14Al4O13", "space_group": "P2_1/c", "property": "effective masses", "method": {"name": "r²SCAN without spin–orbit coupling or phonons, as the bare bands' conductivity masses, averaged over each edge's carriers at 300 K", "program": "The DFT code and BoltzTraP2 26.3.1", "known_error": "We have no test on bands as narrow as its holes', whose masses depend strongly on the functional, and whose real carriers often hop as small polarons, while in our tests the electrons' masses of 12 semiconductors were 8% off HSE06's."}, "notes": ["A carrier's mass is the harmonic mean over directions.", "The distance to the next band is the least at one k-point, among the states within 0.1 eV of the edge.", "Values are capped at 50 mₑ. A heavier mass is only rough, and the interpolation's noise can make it far too light.", "Coordinates of k are in the reciprocal axes of the conventional cell.", "The remaining notes are on the crystal's structure and ground state.", "The gap in r²SCAN is typically 20 to 30% too narrow, by our tests."], "structure": {"cell": {"a": 5.926, "b": 27.034, "c": 5.93, "beta": 119.61}, "sites": [["Na", "4e", 0.2154, 0.2243, 0.4406], ["Na", "4e", 0.209, 0.7182, 0.9495], ["Na", "4e", 0.2185, 0.1123, 0.464], ["Na", "4e", 0.2328, 0.0003, 0.4646], ["Na", "4e", 0.2501, 0.6111, 0.9639], ["Na", "4e", 0.3492, 0.0539, 0.9983], ["Na", "4e", 0.3677, 0.6604, 0.5057], ["Al", "4e", 0.1561, 0.1652, 0.0009], ["Al", "4e", 0.1649, 0.555, 0.4995], ["O", "2a", 0, 0, 0], ["O", "4e", 0.0284, 0.1049, 1.0002], ["O", "4e", 0.0625, 0.7103, 0.5069], ["O", "4e", 0.1809, 0.1702, 0.7183], ["O", "4e", 0.1822, 0.5568, 0.2145], ["O", "4e", 0.4556, 0.1707, 0.2885], ["O", "4e", 0.4648, 0.557, 0.7846]], "relaxed_in": "r²SCAN", "starting_structure": "a measured one from the Crystallography Open Database"}, "values": {"electron_mass_mₑ": 0.45, "electron_masses_by_direction_mₑ": {"along b": 0.43, "at 4° from the normal to the bc plane": 0.45, "at 4° from c": 0.46}, "electron_density_of_states_mass_mₑ": 0.44, "effective_density_of_conduction_states_at_300_K_per_cm3": 7.4e+18, "conduction_bottom_at": "Γ", "distance_to_the_next_conduction_band_eV": 0.06, "hole_mass_mₑ": 13, "hole_masses_by_direction_mₑ": {"at 2° from the normal to the ab plane": 5.6, "at 2° from a": 22, "along b": "over 50"}, "hole_density_of_states_mass_mₑ": 15, "effective_density_of_valence_states_at_300_K_per_cm3": 1.5e+21, "valence_top_at": "near k = (0.23, 0, 0.37)", "distance_to_the_next_valence_band_eV": 0.0}, "ground_state": {"method": "r²SCAN", "program": "dft", "energy_above_hull_meV_per_atom": 0, "magnetic_order": "none"}, "notes_on_the_results": {"notes": ["Holes, whose edge lies at a point near k = (0.23, 0, 0.37): 5.59 mₑ at 2° from the normal to the ab plane, 22.4 at 2° from a and 72 along b, with a harmonic mean of 12.6. Their density-of-states mass, with all bands and valleys, is 15.0 mₑ. At the edge's own wavevector, the next band lies 0.01 eV lower. Among the states within 0.1 eV of the edge, that vertical distance falls to zero."]}, "run_times": {"this_property": ["r²SCAN single point with band energies, 7 runs (62 atoms, 16 k-points): from 12 s (bands at 1 k-point) to 3.4 min (bands at 320 k-points) on 16 vCPUs (AMD EPYC), summing to 11 min.", "BoltzTraP2, band interpolation and Boltzmann transport (62 atoms, 18 bands, 515 irreducible k-points): 13 s on 4 vCPUs (AMD EPYC).", "Together these used 2.9 vCPU-hours."]}}